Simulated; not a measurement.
{"material": "amorphous Ti₀.₆Ge₀.₄O₂ on GaN", "family": "amorphous insulators on GaN and silicon carbide", "design": {"channel": "GaN", "host": "Ti", "guest": "Ge", "share": 0.4, "nitrogen": 0}, "what": "one periodic stack of amorphous Ti₀.₆Ge₀.₄O₂ and GaN(0001), with two interfaces", "formula": "Ga120Ti23Ge15H18N120O85", "method": "Quenched from the melt with the learned potential PET-MAD, and partly relaxed in r²SCAN with the channel's inner planes held. The barriers use this stack's line-up, HSE06 edges for the channel, and dielectric-dependent PBE0 edges for the vibrating glass. The channel is two mirrored halves, whose backs are capped with hydrogen and face each other across a gap.", "check_against_measurements": {"summary": "Barriers for holes were compared with 18 photoemission values from three groups, mostly of simple oxides on GaN. A change of insulator within one group's values was 0.63 eV off, against 1.03 eV for predicting no change, but among the metal oxides alone it was hardly better than predicting no change. Barriers for electrons failed the same check (1.6 eV off, no better than no change), and oxynitrides, the interface's own dipole and the other properties are unchecked.", "properties": {"barrier for holes": {"bar": "missed, with an error in a change of 0.63 eV, where 0.5 was allowed and predicting no change gives 1.03", "least_change_taken_as_resolved": "0.65 eV"}}, "failed": {"barrier for electrons": "an error in a change of 1.63 eV, against a bar of 0.50 and 1.60 for predicting no change"}}, "known_limit": "Against 12 measured cases on GaN and SiC, ten of this method's conduction edges were within about 0.8 eV, as often high as low. MgO's was about 3 eV too low, and that of an oxide of Al and Ti 1.5 eV too high. So a change in the barrier for electrons between insulators was no better than predicting none.", "caveats": ["By our own rule, a cell is partly crystallised if its cations' strongest Bragg peak is over half a perfect crystal's. Glassy ones have 0.15 to 0.4 of it, and some lie between.", "The hybrid's gaps of these glasses can miss those of real films by about 2 eV either way. Silica's is 9.9 eV against a measured 8.9 (Afanas'ev and Stesmans, 2000), and MgO's barriers on GaN are 2.3 eV for holes and 0.1 for electrons, against a measured 1.2 and 2.8 (Supardan and colleagues, 2019)."], "against_photoemission": "This very pair wasn't compared. In the check's TiO₂ on GaN, the insulator's conduction edge over the channel's valence edge is 0.53 eV above one group's measured value, and the barrier for holes is 0.34 eV above one group's measured value. This design may miss by another amount.", "quench_ps": 13.8, "partly_crystallised": false, "strongest_bragg_peak_of_the_cations": 0.294, "barriers_ev": {"electrons": 0.826, "holes": 1.944}, "r2scan_gap_at_one_k_point_ev": 1.91, "largest_force_left_ev_angstrom": 0.086, "structure_from_learned_potential": {"lattice_angstrom": [[9.567, 5.524, 0.0], [-9.567, 5.524, 0.0], [0.0, 0.0, 46.698]], "sites_fractional": [["Ga", 0.0011, 0.5051, 0.5996], ["Ga", 0.1678, 0.8352, 0.6006], ["Ga", 0.0004, 0.9994, 0.598], ["Ga", 0.1707, 0.3331, 0.598], ["Ga", 0.3271, 0.664, 0.6007], ["Ga", 0.3324, 0.1622, 0.6026], ["Ga", 0.4959, 0.4986, 0.6013], ["Ga", 0.6647, 0.8304, 0.6008], ["Ga", 0.5035, 0.998, 0.5995], ["Ga", 0.6677, 0.3309, 0.5988], ["Ga", 0.8284, 0.6627, 0.6009], ["Ga", 0.8412, 0.1699, 0.6036], ["N", 0.1668, 0.6696, 0.5862], ["N", 0.336, 0.9999, 0.5868], ["N", 0.1705, 0.1657, 0.5858], ["N", 0.3339, 0.503, 0.5862], ["N", 0.4967, 0.8276, 0.587], ["N", 0.4975, 0.3313, 0.5883], ["N", 0.6644, 0.6641, 0.5871], ["N", 0.8315, 0.9996, 0.5877], ["N", 0.6724, 0.1642, 0.5872], ["N", 0.8329, 0.5009, 0.5858], ["N", 0.997, 0.8279, 0.5873], ["N", 0.0024, 0.337, 0.5875], ["Ga", 0.167, 0.6673, 0.5449], ["Ga", 0.3337, 0.0004, 0.5454], ["Ga", 0.1681, 0.1665, 0.5447], ["Ga", 0.334, 0.5011, 0.5449], ["Ga", 0.4993, 0.8321, 0.5453], ["Ga", 0.4989, 0.3328, 0.5459], ["Ga", 0.6665, 0.6662, 0.5454], ["Ga", 0.8325, 0.0004, 0.5456], ["Ga", 0.6681, 0.1661, 0.5454], ["Ga", 0.8335, 0.5006, 0.5447], ["Ga", 0.9995, 0.8315, 0.5453], ["Ga", 0.9995, 0.3335, 0.5455], ["N", 0.0, 0.5, 0.5315], ["N", 0.1667, 0.8333, 0.5315], ["N", 0.0, 0.0, 0.5315], ["N", 0.1667, 0.3333, 0.5315], ["N", 0.3333, 0.6667, 0.5315], ["N", 0.3333, 0.1667, 0.5315], ["N", 0.5, 0.5, 0.5315], ["N", 0.6667, 0.8333, 0.5315], ["N", 0.5, 0.0, 0.5315], ["N", 0.6667, 0.3333, 0.5315], ["N", 0.8333, 0.6667, 0.5315], ["N", 0.8333, 0.1667, 0.5315], ["Ga", 0.0, 0.5, 0.4896], ["Ga", 0.1667, 0.8333, 0.4896], ["Ga", 0.0, 0.0, 0.4896], ["Ga", 0.1667, 0.3333, 0.4896], ["Ga", 0.3333, 0.6667, 0.4896], ["Ga", 0.3333, 0.1667, 0.4896], ["Ga", 0.5, 0.5, 0.4896], ["Ga", 0.6667, 0.8333, 0.4896], ["Ga", 0.5, 0.0, 0.4896], ["Ga", 0.6667, 0.3333, 0.4896], ["Ga", 0.8333, 0.6667, 0.4896], ["Ga", 0.8333, 0.1667, 0.4896], ["N", 0.1667, 0.6667, 0.4759], ["N", 0.3333, 1.0, 0.4759], ["N", 0.1667, 0.1667, 0.4759], ["N", 0.3333, 0.5, 0.4759], ["N", 0.5, 0.8333, 0.4759], ["N", 0.5, 0.3333, 0.4759], ["N", 0.6667, 0.6667, 0.4759], ["N", 0.8333, 1.0, 0.4759], ["N", 0.6667, 0.1667, 0.4759], ["N", 0.8333, 0.5, 0.4759], ["N", 0.0, 0.8333, 0.4759], ["N", 1.0, 0.3333, 0.4759], ["Ga", 0.1667, 0.6667, 0.434], ["Ga", 0.3333, 1.0, 0.434], ["Ga", 0.1667, 0.1667, 0.434], ["Ga", 0.3333, 0.5, 0.434], ["Ga", 0.5, 0.8333, 0.434], ["Ga", 0.5, 0.3333, 0.434], ["Ga", 0.6667, 0.6667, 0.434], ["Ga", 0.8333, 1.0, 0.434], ["Ga", 0.6667, 0.1667, 0.434], ["Ga", 0.8333, 0.5, 0.434], ["Ga", 0.0, 0.8333, 0.434], ["Ga", 1.0, 0.3333, 0.434], ["N", 0.0, 0.5, 0.4203], ["N", 0.1667, 0.8333, 0.4203], ["N", 0.0, 0.0, 0.4203], ["N", 0.1667, 0.3333, 0.4203], ["N", 0.3333, 0.6667, 0.4203], ["N", 0.3333, 0.1667, 0.4203], ["N", 0.5, 0.5, 0.4203], ["N", 0.6667, 0.8333, 0.4203], ["N", 0.5, 0.0, 0.4203], ["N", 0.6667, 0.3333, 0.4203], ["N", 0.8333, 0.6667, 0.4203], ["N", 0.8333, 0.1667, 0.4203], ["Ga", 0.0, 0.5, 0.3784], ["Ga", 0.1667, 0.8333, 0.3784], ["Ga", 0.0, 0.0, 0.3784], ["Ga", 0.1667, 0.3333, 0.3784], ["Ga", 0.3333, 0.6667, 0.3784], ["Ga", 0.3333, 0.1667, 0.3784], ["Ga", 0.5, 0.5, 0.3784], ["Ga", 0.6667, 0.8333, 0.3784], ["Ga", 0.5, 0.0, 0.3784], ["Ga", 0.6667, 0.3333, 0.3784], ["Ga", 0.8333, 0.6667, 0.3784], ["Ga", 0.8333, 0.1667, 0.3784], ["N", 0.1667, 0.6667, 0.3647], ["N", 0.3333, 1.0, 0.3647], ["N", 0.1667, 0.1667, 0.3647], ["N", 0.3333, 0.5, 0.3647], ["N", 0.5, 0.8333, 0.3647], ["N", 0.5, 0.3333, 0.3647], ["N", 0.6667, 0.6667, 0.3647], ["N", 0.8333, 1.0, 0.3647], ["N", 0.6667, 0.1667, 0.3647], ["N", 0.8333, 0.5, 0.3647], ["N", 0.0, 0.8333, 0.3647], ["N", 1.0, 0.3333, 0.3647], ["H", 0.3333, 1.0, 0.3428], ["H", 0.1667, 0.1667, 0.3428], ["H", 0.3333, 0.5, 0.3428], ["H", 0.5, 0.8333, 0.3428], ["H", 0.6667, 0.6667, 0.3428], ["H", 0.6667, 0.1667, 0.3428], ["H", 0.8333, 0.5, 0.3428], ["H", 0.0, 0.8333, 0.3428], ["H", 1.0, 0.3333, 0.3428], ["Ga", 0.9994, 0.5037, 0.0021], ["Ga", 0.1666, 0.8367, 0.001], ["Ga", 0.0032, 0.0024, 0.0036], ["Ga", 0.1681, 0.3441, 0.9974], ["Ga", 0.3355, 0.6742, 0.001], ["Ga", 0.3333, 0.1709, 0.999], ["Ga", 0.5008, 0.5074, 0.9985], ["Ga", 0.6753, 0.8399, 0.9982], ["Ga", 0.4998, 0.0013, 0.9993], ["Ga", 0.6664, 0.3358, 0.9991], ["Ga", 0.8321, 0.6692, 0.9988], ["Ga", 0.8388, 0.1703, 0.0006], ["N", 0.1678, 0.671, 0.0143], ["N", 0.3349, 0.0048, 0.014], ["N", 0.1707, 0.1769, 0.0129], ["N", 0.3341, 0.5059, 0.0138], ["N", 0.5064, 0.8392, 0.0128], ["N", 0.4995, 0.3385, 0.0127], ["N", 0.6673, 0.6713, 0.0132], ["N", 0.8363, 0.0038, 0.0153], ["N", 0.6687, 0.1679, 0.0128], ["N", 0.8299, 0.5018, 0.0137], ["N", 0.9987, 0.8315, 0.0146], ["N", 0.0025, 0.3383, 0.0141], ["Ga", 0.1672, 0.6673, 0.0559], ["Ga", 0.3339, 0.0011, 0.0554], ["Ga", 0.1684, 0.1695, 0.0551], ["Ga", 0.3335, 0.5002, 0.0551], ["Ga", 0.5018, 0.8345, 0.055], ["Ga", 0.5, 0.3344, 0.0547], ["Ga", 0.6666, 0.6674, 0.0548], ["Ga", 0.8329, 1.0, 0.0561], ["Ga", 0.6671, 0.1668, 0.0549], ["Ga", 0.832, 0.5002, 0.0553], ["Ga", 0.9993, 0.8318, 0.0559], ["Ga", 0.0011, 0.3336, 0.0555], ["N", 0.0, 0.5, 0.0693], ["N", 0.1667, 0.8333, 0.0693], ["N", 0.0, 0.0, 0.0693], ["N", 0.1667, 0.3333, 0.0693], ["N", 0.3333, 0.6667, 0.0693], ["N", 0.3333, 0.1667, 0.0693], ["N", 0.5, 0.5, 0.0693], ["N", 0.6667, 0.8333, 0.0693], ["N", 0.5, 0.0, 0.0693], ["N", 0.6667, 0.3333, 0.0693], ["N", 0.8333, 0.6667, 0.0693], ["N", 0.8333, 0.1667, 0.0693], ["Ga", 0.0, 0.5, 0.1112], ["Ga", 0.1667, 0.8333, 0.1112], ["Ga", 0.0, 0.0, 0.1112], ["Ga", 0.1667, 0.3333, 0.1112], ["Ga", 0.3333, 0.6667, 0.1112], ["Ga", 0.3333, 0.1667, 0.1112], ["Ga", 0.5, 0.5, 0.1112], ["Ga", 0.6667, 0.8333, 0.1112], ["Ga", 0.5, 0.0, 0.1112], ["Ga", 0.6667, 0.3333, 0.1112], ["Ga", 0.8333, 0.6667, 0.1112], ["Ga", 0.8333, 0.1667, 0.1112], ["N", 0.1667, 0.6667, 0.1249], ["N", 0.3333, 1.0, 0.1249], ["N", 0.1667, 0.1667, 0.1249], ["N", 0.3333, 0.5, 0.1249], ["N", 0.5, 0.8333, 0.1249], ["N", 0.5, 0.3333, 0.1249], ["N", 0.6667, 0.6667, 0.1249], ["N", 0.8333, 1.0, 0.1249], ["N", 0.6667, 0.1667, 0.1249], ["N", 0.8333, 0.5, 0.1249], ["N", 0.0, 0.8333, 0.1249], ["N", 1.0, 0.3333, 0.1249], ["Ga", 0.1667, 0.6667, 0.1668], ["Ga", 0.3333, 1.0, 0.1668], ["Ga", 0.1667, 0.1667, 0.1668], ["Ga", 0.3333, 0.5, 0.1668], ["Ga", 0.5, 0.8333, 0.1668], ["Ga", 0.5, 0.3333, 0.1668], ["Ga", 0.6667, 0.6667, 0.1668], ["Ga", 0.8333, 1.0, 0.1668], ["Ga", 0.6667, 0.1667, 0.1668], ["Ga", 0.8333, 0.5, 0.1668], ["Ga", 0.0, 0.8333, 0.1668], ["Ga", 1.0, 0.3333, 0.1668], ["N", 0.0, 0.5, 0.1806], ["N", 0.1667, 0.8333, 0.1806], ["N", 0.0, 0.0, 0.1806], ["N", 0.1667, 0.3333, 0.1806], ["N", 0.3333, 0.6667, 0.1806], ["N", 0.3333, 0.1667, 0.1806], ["N", 0.5, 0.5, 0.1806], ["N", 0.6667, 0.8333, 0.1806], ["N", 0.5, 0.0, 0.1806], ["N", 0.6667, 0.3333, 0.1806], ["N", 0.8333, 0.6667, 0.1806], ["N", 0.8333, 0.1667, 0.1806], ["Ga", 0.0, 0.5, 0.2225], ["Ga", 0.1667, 0.8333, 0.2225], ["Ga", 0.0, 0.0, 0.2225], ["Ga", 0.1667, 0.3333, 0.2225], ["Ga", 0.3333, 0.6667, 0.2225], ["Ga", 0.3333, 0.1667, 0.2225], ["Ga", 0.5, 0.5, 0.2225], ["Ga", 0.6667, 0.8333, 0.2225], ["Ga", 0.5, 0.0, 0.2225], ["Ga", 0.6667, 0.3333, 0.2225], ["Ga", 0.8333, 0.6667, 0.2225], ["Ga", 0.8333, 0.1667, 0.2225], ["N", 0.1667, 0.6667, 0.2362], ["N", 0.3333, 1.0, 0.2362], ["N", 0.1667, 0.1667, 0.2362], ["N", 0.3333, 0.5, 0.2362], ["N", 0.5, 0.8333, 0.2362], ["N", 0.5, 0.3333, 0.2362], ["N", 0.6667, 0.6667, 0.2362], ["N", 0.8333, 1.0, 0.2362], ["N", 0.6667, 0.1667, 0.2362], ["N", 0.8333, 0.5, 0.2362], ["N", 0.0, 0.8333, 0.2362], ["N", 1.0, 0.3333, 0.2362], ["H", 0.3333, 1.0, 0.258], ["H", 0.1667, 0.1667, 0.258], ["H", 0.3333, 0.5, 0.258], ["H", 0.5, 0.8333, 0.258], ["H", 0.6667, 0.6667, 0.258], ["H", 0.6667, 0.1667, 0.258], ["H", 0.8333, 0.5, 0.258], ["H", 0.0, 0.8333, 0.258], ["H", 1.0, 0.3333, 0.258], ["O", 0.8054, 0.023, 0.9059], ["O", 0.7831, 0.6203, 0.6411], ["Ti", 0.7426, 0.8898, 0.7202], ["O", 0.0038, 0.8571, 0.6826], ["O", 0.3112, 0.1676, 0.8197], ["Ti", 0.6017, 0.5784, 0.8693], ["Ti", 0.655, 0.1304, 0.8287], ["O", 0.1708, 0.8456, 0.9617], ["O", 0.208, 0.8426, 0.8178], ["O", 0.5393, 0.4054, 0.8353], ["Ti", 0.7661, 0.8974, 0.8758], ["O", 0.1895, 0.8481, 0.6404], ["O", 0.5717, 0.7486, 0.87], ["O", 0.0169, 0.246, 0.8723], ["Ti", 0.4138, 0.0406, 0.6653], ["Ti", 0.9947, 0.5048, 0.9272], ["Ge", 0.6138, 0.3923, 0.8028], ["Ge", 0.6063, 0.1509, 0.7224], ["O", 0.0177, 0.9948, 0.9647], ["O", 0.336, 0.4023, 0.6967], ["O", 0.5192, 0.9866, 0.6388], ["O", 0.0794, 0.1007, 0.9178], ["O", 0.618, 0.4429, 0.8878], ["O", 0.8875, 0.169, 0.9626], ["O", 0.4267, 0.795, 0.7963], ["O", 0.2533, 0.2081, 0.8701], ["Ge", 0.1948, 0.7169, 0.6618], ["O", 0.5674, 0.1531, 0.6859], ["Ti", 0.3032, 0.8265, 0.9333], ["O", 0.4708, 0.6669, 0.679], ["O", 0.0958, 0.1122, 0.7794], ["O", 0.2421, 0.3798, 0.7577], ["Ti", 0.6327, 0.6403, 0.6662], ["O", 0.6689, 0.9562, 0.6913], ["Ti", 0.7171, 0.4646, 0.7132], ["O", 0.646, 0.8078, 0.64], ["O", 0.2823, 0.9664, 0.9163], ["O", 0.4337, 0.8382, 0.9073], ["O", 0.8945, 0.1827, 0.6421], ["O", 0.5937, 0.8103, 0.7429], ["O", 0.1257, 0.4167, 0.6787], ["Ge", 0.9622, 0.953, 0.7684], ["O", 0.4127, 0.4938, 0.8602], ["Ti", 0.142, 0.9715, 0.9367], ["Ge", 0.3507, 0.3291, 0.8431], ["Ge", 0.7786, 0.7098, 0.8092], ["O", 0.7301, 0.761, 0.6953], ["O", 0.7558, 0.5554, 0.7943], ["O", 0.9974, 0.8291, 0.918], ["O", 0.8262, 0.441, 0.6878], ["Ti", 0.8841, 0.0276, 0.945], ["O", 0.469, 0.0391, 0.8332], ["O", 0.7319, 0.8844, 0.9603], ["O", 0.1471, 0.8519, 0.741], ["Ti", 0.2946, 0.2291, 0.7793], ["O", 0.4723, 0.512, 0.6403], ["O", 0.3279, 0.0646, 0.7764], ["O", 0.3353, 0.1257, 0.642], ["O", 0.6714, 0.0381, 0.7986], ["Ge", 0.3428, 0.5384, 0.9468], ["O", 0.6734, 0.2756, 0.8061], ["O", 0.3657, 0.8462, 0.6779], ["O", 0.9494, 0.9715, 0.8651], ["O", 0.8254, 0.999, 0.7639], ["Ti", 0.1316, 0.0145, 0.6659], ["Ti", 0.2983, 0.0149, 0.7351], ["Ge", 0.3262, 0.0184, 0.8131], ["Ti", 0.6017, 0.865, 0.7814], ["O", 0.3025, 0.6834, 0.8562], ["O", 0.9804, 0.5049, 0.9634], ["O", 0.4726, 0.9965, 0.959], ["O", 0.9618, 0.2958, 0.7827], ["O", 0.1574, 0.6567, 0.9174], ["O", 0.3516, 0.5532, 0.9092], ["O", 0.6321, 0.309, 0.7357], ["Ti", 0.5405, 0.8555, 0.6658], ["O", 0.2002, 0.3316, 0.6367], ["O", 0.9397, 0.8395, 0.7962], ["O", 0.4855, 0.5304, 0.9598], ["O", 0.3338, 0.1518, 0.9584], ["O", 0.7573, 0.6954, 0.846], ["O", 0.3421, 0.6912, 0.9608], ["Ti", 0.2011, 0.2831, 0.7207], ["O", 0.0902, 0.6772, 0.692], ["O", 0.7487, 0.1368, 0.7329], ["O", 0.1729, 0.5577, 0.8007], ["O", 0.7027, 0.3329, 0.6366], ["Ge", 0.8266, 0.486, 0.6524], ["O", 0.2771, 0.6365, 0.6409], ["Ti", 0.0088, 0.7615, 0.7139], ["O", 0.4573, 0.0054, 0.7355], ["Ge", 0.0808, 0.1301, 0.8814], ["O", 0.8684, 0.321, 0.9109], ["O", 0.8526, 0.5388, 0.9129], ["O", 0.7375, 0.0342, 0.8555], ["Ge", 0.4905, 0.1574, 0.9462], ["O", 0.9283, 0.8923, 0.7331], ["O", 0.8507, 0.6199, 0.7298], ["Ge", 0.8341, 0.6846, 0.925], ["Ti", 0.2795, 0.7221, 0.8199], ["O", 0.9978, 0.5523, 0.6382], ["O", 0.6372, 0.3033, 0.9605], ["O", 0.2735, 0.1788, 0.7365], ["Ge", 0.8926, 0.1805, 0.7546], ["O", 0.0355, 0.0081, 0.6357], ["O", 0.2808, 0.024, 0.6937], ["O", 0.6559, 0.7549, 0.7979], ["O", 0.5531, 0.1903, 0.9106], ["Ge", 0.0507, 0.2557, 0.6605], ["Ti", 0.7027, 0.3456, 0.8976], ["Ti", 0.1525, 0.3953, 0.7896], ["O", 0.6125, 0.4929, 0.6869], ["Ge", 0.4056, 0.6975, 0.886], ["O", 0.7967, 0.6507, 0.9605], ["Ti", 0.8409, 0.1866, 0.8833], ["Ti", 0.3194, 0.4938, 0.6658], ["O", 0.7278, 0.7157, 0.9011], ["O", 0.7364, 0.2631, 0.8642], ["O", 0.4815, 0.3566, 0.778], ["O", 0.1023, 0.1563, 0.6832], ["O", 0.1851, 0.3955, 0.9586], ["O", 0.2559, 0.3468, 0.8129], ["O", 0.0127, 0.2193, 0.7274]]}, "structure_after_r2scan": {"lattice_angstrom": [[9.567, 5.524, 0.0], [-9.567, 5.524, 0.0], [0.0, 0.0, 46.698]], "sites_fractional": [["Ga", 0.001, 0.5024, 0.5996], ["Ga", 0.168, 0.8331, 0.6008], ["Ga", 0.0009, 0.9976, 0.5981], ["Ga", 0.1711, 0.332, 0.5984], ["Ga", 0.3267, 0.6616, 0.6015], ["Ga", 0.3338, 0.1605, 0.6026], ["Ga", 0.4969, 0.4972, 0.6014], ["Ga", 0.6651, 0.8289, 0.6009], ["Ga", 0.5042, 0.9965, 0.5998], ["Ga", 0.6673, 0.3288, 0.5989], ["Ga", 0.8294, 0.661, 0.6009], ["Ga", 0.8423, 0.1685, 0.6038], ["N", 0.1671, 0.6677, 0.5866], ["N", 0.3363, 0.9976, 0.587], ["N", 0.1714, 0.165, 0.5862], ["N", 0.3346, 0.5017, 0.5866], ["N", 0.4967, 0.8258, 0.5874], ["N", 0.4978, 0.33, 0.5882], ["N", 0.6653, 0.6628, 0.5873], ["N", 0.832, 0.9984, 0.5878], ["N", 0.6731, 0.1628, 0.5874], ["N", 0.8329, 0.4988, 0.5859], ["N", 0.998, 0.8264, 0.5873], ["N", 0.003, 0.3349, 0.5875], ["Ga", 0.1672, 0.6672, 0.5451], ["Ga", 0.3337, 0.0001, 0.5454], ["Ga", 0.1684, 0.1667, 0.5448], ["Ga", 0.3341, 0.5011, 0.545], ["Ga", 0.4991, 0.8319, 0.5455], ["Ga", 0.4989, 0.3327, 0.5458], ["Ga", 0.6666, 0.6661, 0.5454], ["Ga", 0.8325, 0.0003, 0.5456], ["Ga", 0.6682, 0.1659, 0.5455], ["Ga", 0.8335, 0.5005, 0.5447], ["Ga", 0.9996, 0.8314, 0.5452], ["Ga", 0.9996, 0.3332, 0.5454], ["N", 0.0, 0.5, 0.5315], ["N", 0.1667, 0.8333, 0.5315], ["N", 0.0, 0.0, 0.5315], ["N", 0.1667, 0.3333, 0.5315], ["N", 0.3333, 0.6667, 0.5315], ["N", 0.3333, 0.1667, 0.5315], ["N", 0.5, 0.5, 0.5315], ["N", 0.6667, 0.8333, 0.5315], ["N", 0.5, 0.0, 0.5315], ["N", 0.6667, 0.3333, 0.5315], ["N", 0.8333, 0.6667, 0.5315], ["N", 0.8333, 0.1667, 0.5315], ["Ga", 0.0, 0.5, 0.4896], ["Ga", 0.1667, 0.8333, 0.4896], ["Ga", 0.0, 0.0, 0.4896], ["Ga", 0.1667, 0.3333, 0.4896], ["Ga", 0.3333, 0.6667, 0.4896], ["Ga", 0.3333, 0.1667, 0.4896], ["Ga", 0.5, 0.5, 0.4896], ["Ga", 0.6667, 0.8333, 0.4896], ["Ga", 0.5, 0.0, 0.4896], ["Ga", 0.6667, 0.3333, 0.4896], ["Ga", 0.8333, 0.6667, 0.4896], ["Ga", 0.8333, 0.1667, 0.4896], ["N", 0.1667, 0.6667, 0.4759], ["N", 0.3333, 1.0, 0.4759], ["N", 0.1667, 0.1667, 0.4759], ["N", 0.3333, 0.5, 0.4759], ["N", 0.5, 0.8333, 0.4759], ["N", 0.5, 0.3333, 0.4759], ["N", 0.6667, 0.6667, 0.4759], ["N", 0.8333, 1.0, 0.4759], ["N", 0.6667, 0.1667, 0.4759], ["N", 0.8333, 0.5, 0.4759], ["N", 0.0, 0.8333, 0.4759], ["N", 1.0, 0.3333, 0.4759], ["Ga", 0.1667, 0.6667, 0.434], ["Ga", 0.3333, 1.0, 0.434], ["Ga", 0.1667, 0.1667, 0.434], ["Ga", 0.3333, 0.5, 0.434], ["Ga", 0.5, 0.8333, 0.434], ["Ga", 0.5, 0.3333, 0.434], ["Ga", 0.6667, 0.6667, 0.434], ["Ga", 0.8333, 1.0, 0.434], ["Ga", 0.6667, 0.1667, 0.434], ["Ga", 0.8333, 0.5, 0.434], ["Ga", 0.0, 0.8333, 0.434], ["Ga", 1.0, 0.3333, 0.434], ["N", 0.0, 0.5, 0.4203], ["N", 0.1667, 0.8333, 0.4203], ["N", 0.0, 0.0, 0.4203], ["N", 0.1667, 0.3333, 0.4203], ["N", 0.3333, 0.6667, 0.4203], ["N", 0.3333, 0.1667, 0.4203], ["N", 0.5, 0.5, 0.4203], ["N", 0.6667, 0.8333, 0.4203], ["N", 0.5, 0.0, 0.4203], ["N", 0.6667, 0.3333, 0.4203], ["N", 0.8333, 0.6667, 0.4203], ["N", 0.8333, 0.1667, 0.4203], ["Ga", 0.0, 0.5, 0.3784], ["Ga", 0.1667, 0.8333, 0.3784], ["Ga", 0.0, 0.0, 0.3784], ["Ga", 0.1667, 0.3333, 0.3784], ["Ga", 0.3333, 0.6667, 0.3784], ["Ga", 0.3333, 0.1667, 0.3784], ["Ga", 0.5, 0.5, 0.3784], ["Ga", 0.6667, 0.8333, 0.3784], ["Ga", 0.5, 0.0, 0.3784], ["Ga", 0.6667, 0.3333, 0.3784], ["Ga", 0.8333, 0.6667, 0.3784], ["Ga", 0.8333, 0.1667, 0.3784], ["N", 0.1667, 0.6667, 0.3647], ["N", 0.3333, 1.0, 0.3647], ["N", 0.1667, 0.1667, 0.3647], ["N", 0.3333, 0.5, 0.3647], ["N", 0.5, 0.8333, 0.3647], ["N", 0.5, 0.3333, 0.3647], ["N", 0.6667, 0.6667, 0.3647], ["N", 0.8333, 1.0, 0.3647], ["N", 0.6667, 0.1667, 0.3647], ["N", 0.8333, 0.5, 0.3647], ["N", 0.0, 0.8333, 0.3647], ["N", 1.0, 0.3333, 0.3647], ["H", 0.3333, 1.0, 0.3428], ["H", 0.1667, 0.1667, 0.3428], ["H", 0.3333, 0.5, 0.3428], ["H", 0.5, 0.8333, 0.3428], ["H", 0.6667, 0.6667, 0.3428], ["H", 0.6667, 0.1667, 0.3428], ["H", 0.8333, 0.5, 0.3428], ["H", 0.0, 0.8333, 0.3428], ["H", 1.0, 0.3333, 0.3428], ["Ga", 0.9972, 0.5013, 0.002], ["Ga", 0.1647, 0.8351, 0.0012], ["Ga", 0.0017, 0.0011, 0.0038], ["Ga", 0.1671, 0.3419, 0.9981], ["Ga", 0.3334, 0.6719, 0.001], ["Ga", 0.3313, 0.169, 0.9992], ["Ga", 0.499, 0.5061, 0.9986], ["Ga", 0.6733, 0.8379, 0.9987], ["Ga", 0.4976, 0.9993, 0.9995], ["Ga", 0.6637, 0.3334, 0.999], ["Ga", 0.8293, 0.6667, 0.9991], ["Ga", 0.8371, 0.1687, 0.0006], ["N", 0.1656, 0.6689, 0.0142], ["N", 0.3331, 0.0031, 0.014], ["N", 0.1692, 0.1748, 0.0131], ["N", 0.3328, 0.5049, 0.014], ["N", 0.5043, 0.8372, 0.0127], ["N", 0.4976, 0.3371, 0.0127], ["N", 0.6655, 0.6695, 0.0134], ["N", 0.835, 0.0024, 0.0153], ["N", 0.6669, 0.1661, 0.0128], ["N", 0.8282, 0.4997, 0.0136], ["N", 0.9966, 0.8299, 0.0146], ["N", 0.001, 0.3365, 0.0141], ["Ga", 0.1668, 0.6669, 0.0558], ["Ga", 0.3337, 0.0009, 0.0555], ["Ga", 0.1683, 0.1693, 0.0553], ["Ga", 0.3334, 0.5002, 0.0553], ["Ga", 0.5014, 0.8343, 0.0551], ["Ga", 0.4996, 0.3343, 0.0547], ["Ga", 0.6663, 0.6671, 0.055], ["Ga", 0.8327, 1.0, 0.0562], ["Ga", 0.6668, 0.1666, 0.055], ["Ga", 0.8319, 0.4999, 0.0554], ["Ga", 0.9989, 0.8317, 0.056], ["Ga", 0.0007, 0.3334, 0.0556], ["N", 0.0, 0.5, 0.0693], ["N", 0.1667, 0.8333, 0.0693], ["N", 0.0, 0.0, 0.0693], ["N", 0.1667, 0.3333, 0.0693], ["N", 0.3333, 0.6667, 0.0693], ["N", 0.3333, 0.1667, 0.0693], ["N", 0.5, 0.5, 0.0693], ["N", 0.6667, 0.8333, 0.0693], ["N", 0.5, 0.0, 0.0693], ["N", 0.6667, 0.3333, 0.0693], ["N", 0.8333, 0.6667, 0.0693], ["N", 0.8333, 0.1667, 0.0693], ["Ga", 0.0, 0.5, 0.1112], ["Ga", 0.1667, 0.8333, 0.1112], ["Ga", 0.0, 0.0, 0.1112], ["Ga", 0.1667, 0.3333, 0.1112], ["Ga", 0.3333, 0.6667, 0.1112], ["Ga", 0.3333, 0.1667, 0.1112], ["Ga", 0.5, 0.5, 0.1112], ["Ga", 0.6667, 0.8333, 0.1112], ["Ga", 0.5, 0.0, 0.1112], ["Ga", 0.6667, 0.3333, 0.1112], ["Ga", 0.8333, 0.6667, 0.1112], ["Ga", 0.8333, 0.1667, 0.1112], ["N", 0.1667, 0.6667, 0.1249], ["N", 0.3333, 1.0, 0.1249], ["N", 0.1667, 0.1667, 0.1249], ["N", 0.3333, 0.5, 0.1249], ["N", 0.5, 0.8333, 0.1249], ["N", 0.5, 0.3333, 0.1249], ["N", 0.6667, 0.6667, 0.1249], ["N", 0.8333, 1.0, 0.1249], ["N", 0.6667, 0.1667, 0.1249], ["N", 0.8333, 0.5, 0.1249], ["N", 0.0, 0.8333, 0.1249], ["N", 1.0, 0.3333, 0.1249], ["Ga", 0.1667, 0.6667, 0.1668], ["Ga", 0.3333, 1.0, 0.1668], ["Ga", 0.1667, 0.1667, 0.1668], ["Ga", 0.3333, 0.5, 0.1668], ["Ga", 0.5, 0.8333, 0.1668], ["Ga", 0.5, 0.3333, 0.1668], ["Ga", 0.6667, 0.6667, 0.1668], ["Ga", 0.8333, 1.0, 0.1668], ["Ga", 0.6667, 0.1667, 0.1668], ["Ga", 0.8333, 0.5, 0.1668], ["Ga", 0.0, 0.8333, 0.1668], ["Ga", 1.0, 0.3333, 0.1668], ["N", 0.0, 0.5, 0.1806], ["N", 0.1667, 0.8333, 0.1806], ["N", 0.0, 0.0, 0.1806], ["N", 0.1667, 0.3333, 0.1806], ["N", 0.3333, 0.6667, 0.1806], ["N", 0.3333, 0.1667, 0.1806], ["N", 0.5, 0.5, 0.1806], ["N", 0.6667, 0.8333, 0.1806], ["N", 0.5, 0.0, 0.1806], ["N", 0.6667, 0.3333, 0.1806], ["N", 0.8333, 0.6667, 0.1806], ["N", 0.8333, 0.1667, 0.1806], ["Ga", 0.0, 0.5, 0.2225], ["Ga", 0.1667, 0.8333, 0.2225], ["Ga", 0.0, 0.0, 0.2225], ["Ga", 0.1667, 0.3333, 0.2225], ["Ga", 0.3333, 0.6667, 0.2225], ["Ga", 0.3333, 0.1667, 0.2225], ["Ga", 0.5, 0.5, 0.2225], ["Ga", 0.6667, 0.8333, 0.2225], ["Ga", 0.5, 0.0, 0.2225], ["Ga", 0.6667, 0.3333, 0.2225], ["Ga", 0.8333, 0.6667, 0.2225], ["Ga", 0.8333, 0.1667, 0.2225], ["N", 0.1667, 0.6667, 0.2362], ["N", 0.3333, 1.0, 0.2362], ["N", 0.1667, 0.1667, 0.2362], ["N", 0.3333, 0.5, 0.2362], ["N", 0.5, 0.8333, 0.2362], ["N", 0.5, 0.3333, 0.2362], ["N", 0.6667, 0.6667, 0.2362], ["N", 0.8333, 1.0, 0.2362], ["N", 0.6667, 0.1667, 0.2362], ["N", 0.8333, 0.5, 0.2362], ["N", 0.0, 0.8333, 0.2362], ["N", 1.0, 0.3333, 0.2362], ["H", 0.3333, 1.0, 0.258], ["H", 0.1667, 0.1667, 0.258], ["H", 0.3333, 0.5, 0.258], ["H", 0.5, 0.8333, 0.258], ["H", 0.6667, 0.6667, 0.258], ["H", 0.6667, 0.1667, 0.258], ["H", 0.8333, 0.5, 0.258], ["H", 0.0, 0.8333, 0.258], ["H", 1.0, 0.3333, 0.258], ["O", 0.7925, 0.0124, 0.9064], ["O", 0.7871, 0.618, 0.6414], ["Ti", 0.7446, 0.8865, 0.7203], ["O", 0.0033, 0.8474, 0.6828], ["O", 0.3073, 0.1612, 0.8183], ["Ti", 0.5857, 0.5633, 0.8685], ["Ti", 0.6402, 0.1138, 0.8292], ["O", 0.1632, 0.8381, 0.9619], ["O", 0.1976, 0.8337, 0.8157], ["O", 0.5272, 0.3954, 0.8345], ["Ti", 0.7492, 0.8826, 0.877], ["O", 0.1866, 0.8443, 0.641], ["O", 0.5573, 0.7339, 0.8697], ["O", 0.9998, 0.2296, 0.8722], ["Ti", 0.421, 0.0438, 0.6652], ["Ti", 0.9809, 0.4959, 0.9268], ["Ge", 0.6004, 0.3775, 0.802], ["Ge", 0.606, 0.1451, 0.7232], ["O", 0.0158, 0.994, 0.9648], ["O", 0.35, 0.3932, 0.6963], ["O", 0.5204, 0.9843, 0.6391], ["O", 0.0692, 0.0902, 0.917], ["O", 0.6008, 0.4301, 0.8879], ["O", 0.8793, 0.1613, 0.9624], ["O", 0.421, 0.7833, 0.7955], ["O", 0.2355, 0.1922, 0.8681], ["Ge", 0.2028, 0.7193, 0.6626], ["O", 0.5725, 0.1535, 0.6867], ["Ti", 0.2927, 0.8167, 0.9334], ["O", 0.4725, 0.662, 0.6799], ["O", 0.0904, 0.0948, 0.7804], ["O", 0.2276, 0.3706, 0.7553], ["Ti", 0.6414, 0.6395, 0.6658], ["O", 0.6688, 0.9545, 0.6917], ["Ti", 0.7209, 0.4596, 0.7135], ["O", 0.647, 0.8043, 0.6401], ["O", 0.2731, 0.9581, 0.9166], ["O", 0.4217, 0.8265, 0.9069], ["O", 0.8962, 0.1829, 0.6428], ["O", 0.5956, 0.8026, 0.7425], ["O", 0.1307, 0.3909, 0.6853], ["Ge", 0.9564, 0.9367, 0.769], ["O", 0.3959, 0.4779, 0.8598], ["Ti", 0.1319, 0.9626, 0.9367], ["Ge", 0.3374, 0.3158, 0.8417], ["Ge", 0.7683, 0.6918, 0.8092], ["O", 0.7348, 0.7625, 0.6943], ["O", 0.748, 0.5381, 0.7945], ["O", 0.9844, 0.8187, 0.9189], ["O", 0.8302, 0.4383, 0.6878], ["Ti", 0.8785, 0.021, 0.945], ["O", 0.4529, 0.0176, 0.8328], ["O", 0.7296, 0.8765, 0.9607], ["O", 0.1457, 0.8466, 0.7411], ["Ti", 0.2846, 0.2212, 0.7774], ["O", 0.476, 0.5078, 0.6408], ["O", 0.3243, 0.0604, 0.7752], ["O", 0.338, 0.1231, 0.6418], ["O", 0.6655, 0.0215, 0.8001], ["Ge", 0.3363, 0.5318, 0.9468], ["O", 0.6509, 0.2539, 0.8059], ["O", 0.3706, 0.8479, 0.6786], ["O", 0.9308, 0.9541, 0.8655], ["O", 0.821, 0.9844, 0.7663], ["Ti", 0.1314, 0.0011, 0.6651], ["Ti", 0.2939, 0.012, 0.7343], ["Ge", 0.3174, 0.0098, 0.8116], ["Ti", 0.5981, 0.8525, 0.7814], ["O", 0.2907, 0.6745, 0.8555], ["O", 0.9717, 0.4918, 0.9631], ["O", 0.4656, 0.9892, 0.9592], ["O", 0.9581, 0.2838, 0.7827], ["O", 0.1445, 0.6479, 0.9178], ["O", 0.3404, 0.5429, 0.9091], ["O", 0.6381, 0.3054, 0.7367], ["Ti", 0.5422, 0.851, 0.6662], ["O", 0.1975, 0.3362, 0.6376], ["O", 0.93, 0.8221, 0.7969], ["O", 0.4817, 0.5294, 0.96], ["O", 0.3266, 0.1447, 0.9586], ["O", 0.7439, 0.6762, 0.846], ["O", 0.3327, 0.6836, 0.9608], ["Ti", 0.193, 0.2811, 0.7182], ["O", 0.0962, 0.6705, 0.6926], ["O", 0.7362, 0.1177, 0.7365], ["O", 0.1629, 0.5522, 0.7999], ["O", 0.6937, 0.3289, 0.6372], ["Ge", 0.8261, 0.4793, 0.6522], ["O", 0.2789, 0.6342, 0.642], ["Ti", 0.0103, 0.7528, 0.714], ["O", 0.4529, 0.0019, 0.7354], ["Ge", 0.0653, 0.1144, 0.8804], ["O", 0.855, 0.312, 0.9102], ["O", 0.8375, 0.5286, 0.9126], ["O", 0.7176, 0.0196, 0.8568], ["Ge", 0.4825, 0.1495, 0.9463], ["O", 0.9218, 0.8779, 0.7337], ["O", 0.8544, 0.6115, 0.7307], ["Ge", 0.8199, 0.6743, 0.9253], ["Ti", 0.273, 0.7169, 0.8189], ["O", 0.9956, 0.5402, 0.6384], ["O", 0.629, 0.2955, 0.9607], ["O", 0.2621, 0.1718, 0.7353], ["Ge", 0.8883, 0.1634, 0.7555], ["O", 0.0321, 0.0015, 0.6358], ["O", 0.2824, 0.02, 0.6929], ["O", 0.6445, 0.7356, 0.7977], ["O", 0.5441, 0.1806, 0.9108], ["Ge", 0.051, 0.2459, 0.6613], ["Ti", 0.6899, 0.3357, 0.8968], ["Ti", 0.1478, 0.3935, 0.7881], ["O", 0.6198, 0.4953, 0.6876], ["Ge", 0.3917, 0.6857, 0.8856], ["O", 0.7891, 0.6392, 0.961], ["Ti", 0.8251, 0.1732, 0.8834], ["Ti", 0.3294, 0.4865, 0.6672], ["O", 0.713, 0.7048, 0.9015], ["O", 0.7208, 0.2501, 0.8638], ["O", 0.4716, 0.3493, 0.777], ["O", 0.1051, 0.1445, 0.6826], ["O", 0.1826, 0.3871, 0.9593], ["O", 0.2451, 0.3363, 0.8109], ["O", 0.9975, 0.1836, 0.7272]]}, "definitions": "The barrier for holes is the channel's valence edge less the insulator's, and that for electrons is the insulator's conduction edge less the channel's. By our own rule, the glass's valence edge passes over one filled level for every 20 anions, which in oxides usually puts it 0.2 to 0.7 eV under the highest, and with nitrogen can put it further. Its conduction edge passes over up to as many empty levels that are spread over fewer than ten atoms.", "run_times": ["r²SCAN and HSE06 on the channel's crystal (4 atoms): 11 s on 16 vCPUs (Intel Xeon).", "melt, quench and vibrations of the glass with PET-MAD, 6 runs (105 atoms): 1,888 to 2,292 s each on 4 vCPUs (AMD EPYC).", "r²SCAN relaxation of the glass in the DFT code, 6 runs (105 atoms): 163 to 594 s each on 16 vCPUs (AMD EPYC, Intel Xeon).", "levels of the glass in the DFT code, once with HSE06 and twice with dielectric-dependent PBE0, 6 runs (105 atoms): 386 to 1,176 s each on 16 vCPUs (AMD EPYC, Intel Xeon).", "melt and quench of the insulator on the channel with PET-MAD, 10 runs (291 atoms): 1,417 to 1,939 s each on 16 vCPUs (AMD EPYC).", "r²SCAN relaxation of the stack in the DFT code, 10 runs (381 atoms): 364 to 1,526 s each on 16 vCPUs (AMD EPYC, Intel Xeon)."]}